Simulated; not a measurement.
{"formula": "TlSc5S8", "space_group": "C2/m", "property": "spin–orbit splittings at the band edges", "method": {"name": "r²SCAN with spin–orbit coupling", "program": "dft", "known_error": "In our tests on 11 semiconductors with no atom heavier than tellurium, r²SCAN's split-off energies were typically 5% under the measured ones (in Carrier and Wei, arXiv:cond-mat/0403409), while its gaps are usually too narrow, and its spin splittings have had only one test against measurement (Sakano et al., arXiv:1205.3005)."}, "notes": ["The bands, and so the gap, were made self-consistent with spin–orbit coupling, with no atom moved.", "The crystal has an inversion, which with time reversal keeps every level twofold, so no band's spins are split.", "Coordinates of k are in the reciprocal axes of the conventional cell.", "The remaining notes are on the crystal's structure and ground state.", "The gap in r²SCAN is typically 20 to 30% too narrow, by our tests."], "structure": {"cell": {"a": 19.15, "b": 3.724, "c": 9.145, "beta": 104.8}, "sites": [["Tl", "2a", 0, 0, 0], ["Sc", "2d", 0, 0.5, 0.5], ["Sc", "4i", 0.1556, 0, 0.4561], ["Sc", "4i", 0.2038, 0, 0.8417], ["S", "4i", 0.0782, 0, 0.6485], ["S", "4i", 0.2677, 0, 0.3505], ["S", "4i", 0.3312, 0, 0.0078], ["S", "4i", 0.4187, 0, 0.6889]], "relaxed_in": "r²SCAN", "starting_structure": "a calculated one from the Alexandria database"}, "values": {"r²SCAN_gap_without_the_coupling_eV": 1.8, "r²SCAN_gap_with_the_coupling_eV": 1.72, "valence_top_at": "Γ", "conduction_bottom_at": "zone-boundary point k = (0.5, 0.5, 0)", "valence_spin_splitting_meV": 0, "valence_spin_splitting_coefficient_α_eV_Å": 0, "conduction_spin_splitting_meV": 0, "conduction_spin_splitting_coefficient_α_eV_Å": 0}, "ground_state": {"method": "r²SCAN", "program": "dft", "energy_above_hull_meV_per_atom": 15, "magnetic_order": "none"}, "notes_on_the_results": {"notes": ["Without the coupling, the valence edge at Γ has three levels within 259 meV. With it, the second pair of levels there lies 104 meV lower than the first, and the third 281 meV lower. The closest fit to one threefold level has a split-off energy of 95 meV. That doesn't count as a value, since unrelated levels can fit an energy so far under their spread by chance.", "Without the coupling, the conduction edge isn't a threefold level that lies clear of the other bands, so it gets no split-off energy."]}, "run_times": {"this_property": ["r²SCAN+SOC single point with band energies (14 atoms, 36 k-points, with a search for the band edges over many further k-points): 19 s on 16 vCPUs (AMD EPYC)."]}}